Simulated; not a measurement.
{"formula": "La3PdCu2In3", "space_group": "P-62m", "property": "electric field gradients and quadrupole couplings", "method": {"name": "r²SCAN", "program": "our DFT code", "known_error": "In our tests on 74 crystals, 83 quadrupole couplings of various elements lay typically 10% from the measured ones, and within 25% four times in five, though small ones can be far off."}, "notes": ["The gradients are for atoms at rest. Vzz is the tensor's principal value of largest size. A coupling is the size of eQVzz/h, for the isotope's tabulated quadrupole moment Q (Stone, IAEA, INDC(NDS)-0833, 2021).", "Spin–orbit coupling is left out, which can move the gradients at and beside In. In our tests it moved some heavy elements' by next to nothing, and Bi's in Bi₂Se₃ by over half.", "The gradient at Pd is what is left of large parts that cancel. In our repeats of gradients over 0.3 × 10²¹ V/m² that passed our other checks, our DFT code's and VASP's sizes differed by over a quarter at 3 of 36 sites of Pd and 12 of 55 of Pt."], "caution": "Some of these results are doubtful; see the notes after them.", "values": {"sites": {"La": {"Vzz_1e21_V_per_m2": 6.02, "asymmetry": 0.2, "isotope": "139La", "quadrupole_coupling_size_MHz": 30.0, "highest_NQR_line_MHz": 6.4}, "Pd": {"Vzz_1e21_V_per_m2": 2.07, "asymmetry": 0.0, "isotope": "105Pd", "quadrupole_coupling_size_MHz": 33.0, "highest_NQR_line_MHz": 9.89}, "Cu": {"Vzz_1e21_V_per_m2": 6.64, "asymmetry": 0.0, "Vzz_axis": "along c", "isotope": "63Cu", "quadrupole_coupling_size_MHz": 35.3, "highest_NQR_line_MHz": 17.7}, "In": {"Vzz_1e21_V_per_m2": 4.5, "asymmetry": 0.28, "isotope": "115In", "quadrupole_coupling_size_MHz": 84.0, "highest_NQR_line_MHz": 13.9}}}, "structure": {"cell": {"a": 7.682, "c": 4.203}, "sites": [["La", "3f", 0.4157, 0, 0], ["Pd", "1a", 0, 0, 0], ["Cu", "2d", "1/3", "2/3", 0.5], ["In", "3g", 0.7533, 0, 0.5]], "relaxed_in": "r²SCAN", "starting_structure": "a calculated one from the Open Quantum Materials Database"}, "ground_state": {"method": "r²SCAN", "program": "our DFT code", "energy_above_hull_meV_per_atom": 31, "magnetic_order": "none"}, "notes_on_the_results": {"notes": ["By Löwdin's projections, Cu's d orbitals hold 9.69 electrons, and dxy + dx²−y² − (dxz + dyz)/2 − dz² is +0.02, with z along the axis of Vzz. These counts move charge from anions to cations, so they compare only between sites with like neighbours, and to about 0.03 electron. A positive imbalance makes Vzz more positive, but uneven p orbitals, which aren't counted, often outweigh it.", "At La, Pd and In, a coarser mesh of k-points may change the gradient by up to a quarter, or by 0.04 × 10²¹ V/m² where it is small."]}, "run_times": {"this_property": ["Our DFT code, r²SCAN single point with electric field gradients (9 atoms, 2,420 k-points): 50 s on 16 vCPUs (Intel Xeon).", "Our DFT code, r²SCAN single point with electric field gradients (9 atoms, 1,215 k-points): 87 s on 4 vCPUs (Intel Xeon).", "Our DFT code, r²SCAN single point (9 atoms, 588 k-points): 80 s on 4 vCPUs (Intel Xeon).", "Together these used 24 vCPU-minutes."]}}